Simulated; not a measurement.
{"formula": "MgZn2SeO6", "space_group": "C2/c", "property": "Bader charges", "method": {"name": "r²SCAN, with Bader's analysis of the density", "program": "our DFT code", "known_error": "In our tests on over 100 crystals, our DFT code's and VASP's mean charges of an element differed by 0.01 e in the median, and by about 0.3 e at most, in perchlorates, where our DFT code's match a calculation with all the electrons."}, "notes": ["Sites are numbered by element in the order of the structure's list, and are given only where an element's atoms differ by 0.05 e or more.", "A Bader charge is not an oxidation state: in a salt it's usually smaller, and in an alloy it also counts how the atoms share the space.", "Our own script averages the atoms' charges, and gives any maximum of the density on a bond between two like atoms of a non-metal or metalloid to those atoms.", "The remaining notes are on the crystal's structure and ground state.", "The gap of an oxide of Zn, Cd, In or tetravalent Sn in r²SCAN is often half the real one."], "structure": {"cell": {"a": 9.366, "b": 8.776, "c": 5.181, "beta": 96.34}, "sites": [["Mg", "4e", 0, 0.0852, 0.25], ["Zn", "8f", 0.1819, 0.4014, 0.2884], ["Se", "4e", 0, 0.74, 0.25], ["O", "8f", 0.1013, 0.2454, 0.059], ["O", "8f", 0.1094, 0.1019, 0.6278], ["O", "8f", 0.1204, 0.3985, 0.6408]], "relaxed_in": "r²SCAN", "starting_structure": "a calculated one from the Alexandria database"}, "values": {"mean_charges_e": {"Mg": 1.76, "Zn": 1.37, "Se": 2.91, "O": -1.23}, "charges_of_unlike_sites_e": {"O1": -1.22, "O2": -1.29, "O3": -1.18}, "mean_basin_volumes_Å3": {"Mg": 4.6, "Zn": 10.2, "Se": 6.3, "O": 12.4}}, "ground_state": {"method": "r²SCAN", "program": "our DFT code", "energy_above_hull_meV_per_atom": 79, "magnetic_order": "none"}, "run_times": {"this_property": ["Our DFT code, r²SCAN single point with Bader charges (20 atoms, 180 k-points): 12 s on 16 vCPUs (AMD EPYC)."]}}